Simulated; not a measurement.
{"formula": "Sr2Pt6SiAs", "space_group": "R-3m", "property": "plasma frequency and Fermi velocity", "method": {"name": "r²SCAN", "program": "The DFT code and BoltzTraP2 26.3.1", "known_error": "In our tests on 28 metals, its plasma frequencies missed the measured ones by 13% in the median and were mostly too high, most of all in the magnets Fe and FeSn, at 1.7 and 2.6 times the measured."}, "notes": ["BoltzTraP2 interpolated the bands from 781 irreducible k-points. The sums over the Fermi surface are at 300 K, without spin–orbit coupling. The plasma frequency is Drude's, unscreened. All electrons are taken to have one mean free path λ, which isn't calculated. Correlations that make electrons heavier are left out."], "structure": {"cell": {"a": 6.684, "c": 15.896}, "sites": [["Sr", "6c", 0, 0, 0.2881], ["Pt", "18h", 0.1354, 0.8646, 0.1141], ["Si", "3a", 0, 0, 0], ["As", "3b", 0, 0, 0.5]], "relaxed_in": "r²SCAN", "starting_structure": "a calculated one from the Alexandria database"}, "values": {"plasma_frequency_eV": 3.7, "rms_fermi_velocity_1e5_m_per_s": 5.64, "resistivity_times_mean_free_path_1e-16_ohm_m2": 21.8, "lowest_plasma_frequency_eV": 2.44, "highest_plasma_frequency_eV": 4.2, "resistivity_times_mean_free_path_along_best_axis_1e-16_ohm_m2": 17.2, "resistivity_times_mean_free_path_along_worst_axis_1e-16_ohm_m2": 46.7}, "ground_state": {"method": "r²SCAN", "program": "dft", "energy_above_hull_meV_per_atom": 84, "magnetic_order": "none"}, "notes_on_the_results": {"notes": ["The plasma frequency is 4.20 eV in the ab plane and 2.44 along c, with a root mean square of 3.70. On their own k-mesh, these sums have 0.34 states per eV and atom at the Fermi level.", "The resistivity times λ is 17.2 × 10⁻¹⁶ Ω m² in the ab plane and 46.7 along c, with a harmonic mean of 21.8."]}, "run_times": {"this_property": ["r²SCAN single point with band energies (10 atoms, 6×6×6 k-mesh, bands at 44 k-points): 14 s on 4 vCPUs (AMD EPYC).", "r²SCAN single point with band energies, 6 runs (10 atoms, 6×6×6 k-mesh): from 13 s (bands at 116 k-points) to 51 s (bands at 781 k-points) on 16 vCPUs, summing to 2.4 min.", "BoltzTraP2, band interpolation and Boltzmann transport, 4 runs (10 atoms): from 4 s (4 bands, 44 irreducible k-points) to 8 s (5 bands, 781 irreducible k-points) on 4 vCPUs (Intel Xeon), summing to 24 s.", "Together these used 41 vCPU-minutes."]}}